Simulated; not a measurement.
{"formula": "La6CoIn", "space_group": "C2/m", "property": "electric field gradients and quadrupole couplings", "method": {"name": "r²SCAN", "program": "dft", "known_error": "In our tests on 74 crystals, 83 quadrupole couplings of various elements lay typically 10% from the measured ones, and within 25% four times in five, though small ones can be far off."}, "notes": ["The gradients are for atoms at rest. Vzz is the tensor's principal value of largest size. A coupling is the size of eQVzz/h, for the isotope's tabulated quadrupole moment Q (Stone, IAEA, INDC(NDS)-0833, 2021). A site's number counts its element's sites in the structure's order.", "Spin–orbit coupling is left out, which can move the gradients at and beside In. In our tests it moved some heavy elements' by next to nothing, and Bi's in Bi₂Se₃ by over half.", "The remaining notes are on the crystal's structure and ground state.", "r²SCAN puts the magnetic metals Cr, Fe and Co too low in energy beside many of their compounds, so one that has been made can seem unstable, most of all where that element is among its competing phases."], "caution": "Some of these results are doubtful; see the notes after them.", "values": {"sites": {"La1": {"Vzz_1e21_V_per_m2": -13.1, "asymmetry": 0.02, "isotope": "139La", "quadrupole_coupling_size_MHz": 65.1, "highest_NQR_line_MHz": 14.0}, "La2": {"Vzz_1e21_V_per_m2": -11.7, "asymmetry": 0.23, "isotope": "139La", "quadrupole_coupling_size_MHz": 58.5, "highest_NQR_line_MHz": 12.5}, "Co": {"Vzz_1e21_V_per_m2": 9.49, "asymmetry": 0.29, "isotope": "59Co", "quadrupole_coupling_size_MHz": 96.3, "highest_NQR_line_MHz": 20.5}, "In": {"Vzz_1e21_V_per_m2": 2.16, "asymmetry": 0.44, "Vzz_axis": "at 90° to its shortest bond (to La)", "isotope": "115In", "quadrupole_coupling_size_MHz": 40.3, "highest_NQR_line_MHz": 6.62}}}, "structure": {"cell": {"a": 8.126, "b": 10.329, "c": 6.498, "beta": 104.28}, "sites": [["La", "4i", 0.2781, 0, 0.8971], ["La", "8j", 0.1122, 0.1961, 0.2887], ["Co", "2a", 0, 0, 0], ["In", "2d", 0, 0.5, 0.5]], "relaxed_in": "r²SCAN", "starting_structure": "a calculated one from the Alexandria database"}, "ground_state": {"method": "r²SCAN", "program": "dft", "energy_above_hull_meV_per_atom": 85, "magnetic_order": "none"}, "notes_on_the_results": {"notes": ["By Löwdin's projections, In's p orbital along the axis of Vzz holds 0.80 electrons, and the two across it 0.78 each on average. These counts move charge from anions to cations, so they compare only between sites with like neighbours, and to about 0.03 electron. In our tests an imbalance of under 0.2 electron followed the gradient poorly.", "At La1, La2 and Co, a coarser mesh of k-points may change the gradient by up to a quarter, or by 0.04 × 10²¹ V/m² where it is small."]}, "run_times": {"this_property": ["r²SCAN single point with electric field gradients, 2 runs (8 atoms): 28 s (768 k-points) and 50 s (1,600 k-points) on 16 vCPUs (Intel Xeon).", "r²SCAN single point (8 atoms, 360 k-points): 27 s on 16 vCPUs (Intel Xeon).", "Together these used 28 vCPU-minutes."]}}